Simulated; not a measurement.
{"formula": "NaPaOS2", "space_group": "Cmcm", "property": "effective masses", "method": {"name": "r²SCAN without spin–orbit coupling or phonons, as the bare bands' conductivity masses, averaged over each edge's carriers at 300 K", "program": "The DFT code and BoltzTraP2 26.3.1"}, "notes": ["A carrier's mass is the harmonic mean over directions.", "The distance to the next band is the least at one k-point, among the states within 0.1 eV of the edge.", "In reality an actinide's 5f bands are much changed by spin–orbit coupling and by correlation, which are left out, so the figures for any edge that is made of them are only a rough guide.", "Coordinates of k are in the reciprocal axes of the conventional cell.", "The remaining notes are on the crystal's structure and ground state.", "Few compounds of Pa have been made, so a missing competing phase is likelier than usual.", "The gap in r²SCAN is typically 20 to 30% too narrow, by our tests."], "caution": "Some of these results are doubtful; see the notes after them.", "structure": {"cell": {"a": 3.663, "b": 13.19, "c": 8.266}, "sites": [["Na", "4a", 0, 0, 0], ["Pa", "4c", 0, 0.2692, 0.25], ["O", "4c", 0, 0.8535, 0.25], ["S", "8f", 0, 0.3498, 0.5636]], "relaxed_in": "r²SCAN", "starting_structure": "a calculated one from the Alexandria database"}, "values": {"electron_mass_mₑ": 6.4, "electron_masses_by_direction_mₑ": {"along c": 3.9, "along b": 9.1, "along a": 9.7}, "electron_density_of_states_mass_mₑ": 10, "effective_density_of_conduction_states_at_300_K_per_cm3": 7.9e+20, "conduction_bottom_at": "near k = (0, 1, 0.25)", "distance_to_the_next_conduction_band_eV": 0.0, "hole_mass_mₑ": 0.76, "hole_masses_by_direction_mₑ": {"along c": 0.31, "along a": 1.6, "along b": 8.4}, "hole_density_of_states_mass_mₑ": 1.4, "effective_density_of_valence_states_at_300_K_per_cm3": 4.3e+19, "valence_top_at": "zone-boundary point k = (0, 1, 0)", "distance_to_the_next_valence_band_eV": 0.67}, "ground_state": {"method": "r²SCAN", "program": "dft", "energy_above_hull_meV_per_atom": 28, "magnetic_order": "none"}, "notes_on_the_results": {"notes": ["HSE06 puts the conduction bottom at zone-boundary point k = (0, 1, 0), so the electrons' masses may differ from these."], "on_the_method": {"known_error": "We have no test on bands as narrow as its electrons', whose masses depend strongly on the functional, and whose real carriers often hop as small polarons."}}, "run_times": {"this_property": ["r²SCAN single point with band energies, 2 runs (10 atoms, 60 k-points): 7 s (bands at 78 k-points) and 8 s (bands at 66 k-points) on 4 vCPUs (AMD EPYC).", "r²SCAN single point with band energies, 4 runs (10 atoms, 60 k-points): from 10 s (bands at 282 k-points) to 16 s (bands at 320 k-points) on 16 vCPUs (Intel Xeon), summing to 49 s.", "BoltzTraP2, band interpolation and Boltzmann transport (10 atoms, 8 bands, 634 irreducible k-points): 24 s on 4 vCPUs (AMD EPYC).", "Together these used 16 vCPU-minutes."]}}